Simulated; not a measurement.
{"formula": "Mg2Ag2Al", "space_group": "Immm", "property": "orbital make-up of the electronic states", "method": {"name": "r²SCAN, with Löwdin's projections of the states", "program": "our DFT code", "known_error": "In our tests on 61 crystals, our DFT code and VASP agreed within 0.05 eV on a centre and 1 point on a share nine times in ten, but another choice of orbitals often changes a share by 10 to 60% of itself, and typically moves a centre by 0.1 eV, or by 0.3 for an early metal's d and 0.7 for a metal's p."}, "notes": ["Our DFT code projects the states on free atoms' orbitals, made orthogonal by Löwdin's method, and our own script averages over energy, so counts and shares are approximate.", "A shell's centre is the mean energy of the middle 80% of its filled states, over all its element's atoms, and its marks are the means around their 10% and 90% points. Its count includes its share of the bonds, so a formally empty shell has one too.", "Energies are from the Fermi level, and states are counted down to −12 eV, or −17 for Al 3p. A shell may have gaps between its marks, so its centre is a mean and needn't be a level. Weight in a distant band can pull a mark far out, and the centre too.", "Densities of states are of both spins, and are converged to about 5%, except beside narrow peaks and in dips. Those at the Fermi level are averaged over about 0.1 eV, so beside a steep edge they take in its tail."], "caution": "Some of these results are doubtful; see the notes after them.", "values": {"filled_shells": {"Ag 4d": {"electrons_per_atom": 9.8, "centre_eV": -5.66, "lower_mark_eV": -6.6, "upper_mark_eV": -4.7}, "Al 3p": {"electrons_per_atom": 3.2, "centre_eV": -2.86, "lower_mark_eV": -6.3, "upper_mark_eV": -0.5}}, "states_at_the_fermi_level_per_eV_per_atom": 0.28, "mean_states_per_eV_per_atom_in_ranges_from_the_fermi_level": {"−1.5 to 0 eV": 0.34, "−0.3 to 0 eV": 0.29, "0 to 0.3 eV": 0.28, "0 to 1.5 eV": 0.26}, "shares_at_the_fermi_level_percent": {"Al 3p": 34, "Ag 4d": 6, "the rest": 60}, "states_at_the_fermi_level_per_eV_per_atom_of_its_element": {"Ag 4d": 0.04, "Al 3p": 0.47}}, "structure": {"cell": {"a": 4.36, "b": 5.538, "c": 7.914}, "sites": [["Mg", "4i", 0, 0, 0.3107], ["Ag", "4g", 0, 0.2569, 0], ["Al", "2b", 0, 0.5, 0.5]], "relaxed_in": "r²SCAN", "starting_structure": "a calculated one from the Alexandria database"}, "ground_state": {"method": "r²SCAN", "program": "our DFT code", "energy_above_hull_meV_per_atom": 64, "magnetic_order": "none"}, "notes_on_the_results": {"notes": ["Within 1.5 eV of the Fermi level the density of states, per eV and atom and averaged over about 0.1 eV, is highest (0.40) at −0.80 eV. Within 1.5 eV of the Fermi level it is lowest (0.23) at +0.50 eV.", "The rest of the states lies in shells that aren't named, such as most elements' outer s, or in no orbital, as between the atoms. At the Fermi level it is so large that the named shells are a poor description. Most metals' empty p shells aren't projected on, so their neighbours' counts and shares take in part of that weight.", "The remaining notes are on the crystal's structure and ground state.", "The crystal's relaxation began in space group C2/m with 5 atoms in the primitive cell, and ended within 0.03 Å of the higher symmetry of space group Immm."]}, "run_times": {"this_property": ["Our DFT code, r²SCAN single point with density of states (5 atoms, 10×10×10 k-mesh, 19×19×19 k-mesh for the density of states): 56 s on 16 vCPUs (Intel Xeon)."]}}